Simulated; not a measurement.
{"formula": "Ru2FeSi", "space_group": "Fm-3m", "property": "core-level shift in X-ray photoemission", "of": {"line": "Si 2p", "reference": "silicon, in space group 227"}, "method": {"name": "r²SCAN without spin–orbit coupling, with a core electron lifted to the Fermi level on one atom in a supercell of 32 atoms, and the valence electrons relaxed (ΔSCF). Our own script subtracts the reference crystal's result", "program": "VASP 6.6.1, with our DFT code and pydefect 0.10.1 for a charged supercell's images", "known_error": "Our only tests on magnets were ten lines of Fe, Co, Ni, NiO, Co₃Sn₂S₂, CuBi₂O₄ and VN (to which r²SCAN gives moments), of which divalent Cu's lay 1.5 eV below the measured one, and the others from 0.7 below to 0.4 above, while in ionic oxides without moments most lines were about 1 eV too high."}, "notes": ["The reference is counted from its valence band's top, so the shift is higher than it would be from its Fermi level, by up to its gap. The reference's hole is corrected for its periodic images, and that is subtracted with it.", "A positive shift is a higher binding energy than the reference's. The initial-state part is from the level's depth in the ground state, and the screening part is positive where the hole is screened less well than in the reference. Satellites, vibrations and surfaces are left out.", "The level's depth is from the crystal's own cell, and the screening part from two runs of the supercell with the same settings, with the hole and without. There the hole's atom is a species of its own, and the others may have softer PAW files.", "The reference was calculated at its measured structure.", "The remaining notes are on the crystal's structure and ground state.", "r²SCAN can give a metal moments that are too large, or that the real one lacks, and can choose the wrong order."], "structure": {"cell": {"a": 5.872}, "sites": [["Ru", "8c", 0.25, 0.25, 0.25], ["Fe", "4a", 0, 0, 0], ["Si", "4b", 0.5, 0.5, 0.5]], "relaxed_in": "r²SCAN", "starting_structure": "a calculated one from the Materials Project"}, "values": {"binding_energy_from_the_fermi_level_eV": 99.62, "binding_energy_shift_eV": 0.83, "initial_state_part_eV": 0.9, "screening_part_eV": -0.07, "counted_from": "the Fermi level", "reference_counted_from": "the valence band's top"}, "ground_state": {"method": "r²SCAN", "program": "our DFT code", "energy_above_hull_meV_per_atom": 0, "magnetic_order": "ferromagnetic"}, "notes_on_the_results": {"notes": ["The spins were started in the crystal's ferromagnetic order. The reference, silicon, is calculated with no moments allowed, so any shift includes what the moments themselves do."]}, "run_times": {"this_property": ["Our DFT code, r²SCAN DFPT permittivity and Born charges with their ground state (2 atoms, 9×9×9 k-mesh, 9×9×9 k-mesh for the density and further k-points of its own for the field's response): 3 s on 4 vCPUs (AMD EPYC).", "pydefect, image-charge correction: 2 s on 4 vCPUs (AMD EPYC).", "Its runs, timed or not, include those on its reference."]}}